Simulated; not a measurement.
{"formula": "V2BrCl3", "space_group": "C2/m", "property": "effective masses", "method": {"name": "r²SCAN+U+rVV10 without spin–orbit coupling or phonons, as the bare bands' conductivity masses, averaged over each edge's carriers at 300 K", "program": "The DFT code and BoltzTraP2 26.3.1"}, "notes": ["The layers lie in the bc plane.", "A carrier's mass is the harmonic mean over directions.", "The distance to the next band is the least at one k-point, among the states within 0.1 eV of the edge.", "The moments are held in their order, which a real crystal may have lost at 300 K. Another order, even of nearly the same energy, can halve or double a heavy mass.", "Values are capped at 50 mₑ. A heavier mass is only rough, and the interpolation's noise can make it far too light.", "These masses can depend strongly on the U, and with the same U two codes differed by a quarter in one of our tests. Real carriers in such a crystal may hop as small polarons, which are left out.", "Coordinates of k are in the reciprocal axes of the conventional cell.", "The remaining notes are on the crystal's structure and ground state.", "A non-collinear magnetic order, of which none was calculated, may be lower.", "In our tests on five chlorides and bromides, the gap in r²SCAN with a U was up to 1.5 eV too narrow.", "r²SCAN+U+rVV10 can choose the wrong magnetic order, or give one to a crystal that really has none."], "caution": "Some of these results are doubtful; see the notes after them.", "values": {"electron_mass_mₑ": 3.1, "electron_masses_by_direction_mₑ": {"along b": 1.6, "along c": 3.0, "normal to the bc plane": "over 50"}, "electron_mass_within_layers_mₑ": 2.1, "electron_density_of_states_mass_mₑ": 9.2, "effective_density_of_conduction_states_at_300_K_per_cm3": 7.1e+20, "conduction_bottom_at": "near k = (0.98, 0.2, −0.5)", "distance_to_the_next_conduction_band_of_its_spin_eV": 0.02, "hole_mass_mₑ": 6.1, "hole_masses_by_direction_mₑ": {"along b": 3.1, "along c": 6.2, "normal to the bc plane": "over 50"}, "hole_mass_within_layers_mₑ": 4.1, "hole_density_of_states_mass_mₑ": 8.2, "effective_density_of_valence_states_at_300_K_per_cm3": 5.9e+20, "valence_top_at": "Γ", "distance_to_the_next_valence_band_of_its_spin_eV": 0.02}, "structure": {"cell": {"a": 15.689, "b": 3.677, "c": 12.417, "beta": 130.02}, "sites": [["V", "4i", 0.2488, 0, 0.1235], ["V", "4i", 0.2498, 0, 0.6223], ["Br", "4i", 0.12, 0, 0.1896], ["Cl", "4i", 0.1376, 0, 0.7013], ["Cl", "4i", 0.3657, 0, 0.5488], ["Cl", "4i", 0.3644, 0, 0.0518]], "relaxed_in": "r²SCAN+U+rVV10 (U = 1 eV on V)", "starting_structure": "a calculated one from the Alexandria database"}, "ground_state": {"method": "r²SCAN+U+rVV10", "program": "dft", "energy_above_hull_meV_per_atom": 7, "magnetic_order": "antiferromagnetic"}, "notes_on_the_results": {"notes": ["Electrons, whose edge lies at a point near k = (0.98, 0.2, −0.5): 1.59 mₑ along b, 3.05 along c and 89 normal to the bc plane, with a harmonic mean of 3.09. Within the layers the mass runs from 1.59 mₑ along b to 3.05 along c, with a harmonic mean of 2.09. Their density-of-states mass, with all bands and valleys, is 9.25 mₑ. At the edge's own wavevector, the next band of its spin lies 0.04 eV higher. Among the states within 0.1 eV of the edge, that vertical distance falls to about 0.02 eV.", "Holes, whose edge lies at Γ: 3.08 mₑ along b, 6.20 along c and 100 normal to the bc plane, with a harmonic mean of 6.06. Within the layers the mass runs from 3.08 mₑ along b to 6.20 along c, with a harmonic mean of 4.12. Their density-of-states mass, with all bands and valleys, is 8.22 mₑ. At the edge's own wavevector, the next band of its spin lies 0.18 eV lower. Among the states within 0.1 eV of the edge, that vertical distance falls to about 0.02 eV."], "on_the_method": {"known_error": "We have no test on magnets or on bands as narrow as its electrons' and holes', whose masses depend strongly on the functional and the U, and whose real carriers often hop as small polarons."}}, "run_times": {"this_property": ["r²SCAN+U+rVV10 single point with band energies, 6 runs (12 atoms, 135 k-points, spin-polarised): from 20 s (bands at 1 k-point) to 2.0 min (bands at 320 k-points) on 16 vCPUs (Intel Xeon), summing to 5.6 min.", "BoltzTraP2, band interpolation and Boltzmann transport (12 atoms, 22 bands, 580 irreducible k-points): 14 s on 4 vCPUs (AMD EPYC).", "Together these used 90 vCPU-minutes."]}}